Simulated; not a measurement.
{"formula": "LaAgSnTe3", "space_group": "P2_1/m", "property": "Seebeck coefficient against doping and temperature", "of": {"carriers": "electrons"}, "method": {"name": "Boltzmann equation at a constant relaxation time, on r²SCAN's bands with spin–orbit coupling and without rVV10", "program": "The DFT code and BoltzTraP2 26.3.1", "known_error": "In our tests on 18 doped crystals with gaps under 1 eV in r²SCAN, it missed 76 measured coefficients by 24 μV/K in the median, and nine in ten by under 100. Our checks add no k-points between the lines that a note describes, so a value can occasionally be off by several times what they show, above all where many bands cross near an edge, as in a supercell."}, "notes": ["Each mass is that of one parabolic band with as many electrons and the same conductivity or Seebeck coefficient. Those are of the electrons alone, and count the undoped crystal's own among them.", "The values without an axis are for grains of all orientations side by side. In so low a symmetry the axes are the conductivity's principal ones, which are found anew at each doping and temperature.", "While one sign of carrier conducts, the coefficient depends on how the relaxation time changes with energy, and not on its length. The second set of values has scattering in proportion to the density of states, which in doped crystals missed measurements by more, nearly always falling short, and sometimes had the wrong sign.", "The highest power factor is sought among the dopings of 10¹⁷ to 10²¹ per cm³ that give the coefficient the carriers' own sign, and leave the Fermi level within 0.5 eV of the gap.", "Doping only moves the Fermi level in the static crystal's bands, which is crude at 10²¹ per cm³. Phonon drag and polarons are left out, and whether the crystal can be so doped or so heated isn't calculated.", "The remaining notes are on the crystal's structure and ground state.", "r²SCAN+rVV10 puts Cu's and Ag's filled d levels too high, so such a compound's gap is typically 0.6 to 1.1 eV too narrow, and can close."], "caution": "Some of these results are doubtful; see the notes after them.", "structure": {"cell": {"a": 9.117, "b": 4.36, "c": 9.734, "beta": 102.48}, "sites": [["Ag", "2e", 0.0784, 0.25, 0.0772], ["La", "2e", 0.1764, 0.25, 0.7387], ["Sn", "2e", 0.6628, 0.25, 0.6546], ["Te", "2e", 0.0931, 0.25, 0.3746], ["Te", "2e", 0.5832, 0.25, 0.3354], ["Te", "2e", 0.7512, 0.25, 0.0018]], "relaxed_in": "r²SCAN+rVV10", "starting_structure": "a calculated one from the Alexandria database"}, "values": {"net_doping_per_cm3": [1e+18, 1e+19, 1e+20, 1e+21], "seebeck_coefficient_microvolt_per_K": {"300 K": [-503, -311, -155, -41], "600 K": [-627, -430, -242, -82], "900 K": [-454, -485, -293, -117]}, "seebeck_coefficient_with_scattering_by_density_of_states_microvolt_per_K": {"300 K": [-414, -220, -57, -21], "600 K": [-528, -332, -149, -32], "900 K": [-19, -390, -210, -55]}, "seebeck_coefficient_by_axis_microvolt_per_K": {"best conducting": {"300 K": [-473, -280, -177, -45], "600 K": [-647, -449, -259, -85], "900 K": [-458, -496, -304, -119]}, "second": {"300 K": [-522, -331, -118, -34], "600 K": [-589, -392, -207, -78], "900 K": [-480, -459, -270, -119]}, "third": {"300 K": [-538, -343, -172, -35], "600 K": [-641, -443, -250, -77], "900 K": [-407, -490, -298, -109]}}, "conductivity_over_relaxation_time_1e18_per_ohm_m_s": {"300 K": [0.037, 0.37, 3.2, 20], "600 K": [0.027, 0.27, 2.5, 17], "900 K": [0.026, 0.2, 2.0, 15]}, "conductivity_over_relaxation_time_by_axis_1e18_per_ohm_m_s": {"best conducting": {"300 K": [0.049, 0.48, 4.4, 35], "600 K": [0.04, 0.4, 3.9, 30], "900 K": [0.042, 0.32, 3.2, 25]}, "second": {"300 K": [0.046, 0.46, 3.5, 14], "600 K": [0.027, 0.26, 2.3, 12], "900 K": [0.021, 0.17, 1.6, 11]}, "third": {"300 K": [0.017, 0.17, 1.7, 10], "600 K": [0.015, 0.15, 1.4, 9.3], "900 K": [0.016, 0.12, 1.1, 8.0]}}, "undoped_seebeck_coefficient_microvolt_per_K": {"600 K": 347, "900 K": 228}, "undoped_seebeck_coefficient_with_scattering_by_density_of_states_microvolt_per_K": {"600 K": 693, "900 K": 470}, "undoped_seebeck_coefficient_by_axis_microvolt_per_K": {"best conducting": {"600 K": 404, "900 K": 226}, "second": {"600 K": 488, "900 K": 326}, "third": {"600 K": -149, "900 K": 59}}, "undoped_conductivity_over_relaxation_time_1e18_per_ohm_m_s": {"600 K": 0.00056, "900 K": 0.021}, "undoped_conductivity_over_relaxation_time_by_axis_1e18_per_ohm_m_s": {"best conducting": {"600 K": 0.00094, "900 K": 0.034}, "second": {"600 K": 0.0005, "900 K": 0.018}, "third": {"600 K": 0.00025, "900 K": 0.01}}, "undoped_carriers_of_each_sign_per_cm3": {"600 K": 6100000000000000.0, "900 K": 3e+17}, "fermi_level_above_the_conduction_band_bottom_eV": {"300 K": [-0.08, -0.02, 0.06, 0.21], "600 K": [-0.24, -0.12, 0.01, 0.19], "900 K": [-0.42, -0.25, -0.07, 0.16]}, "conductivity_mass_in_electron_masses": {"300 K": [0.76, 0.77, 0.87, 1.4], "600 K": [1.0, 1.1, 1.1, 1.6], "900 K": [1.4, 1.4, 1.4, 1.9]}, "seebeck_mass_in_electron_masses": {"300 K": [1.1, 1.1, 1.4, 1.4], "600 K": [1.4, 1.4, 1.5, 1.4], "900 K": [1.5, 1.5, 1.5, 1.5]}, "highest_power_factor_over_relaxation_time_1e10_W_per_m_K2_s": {"300 K": 8.4, "600 K": 18, "900 K": 23}, "doping_at_that_power_factor_per_cm3": {"300 K": 2e+20, "600 K": 3e+20, "900 K": 4e+20}, "seebeck_coefficient_at_that_power_factor_microvolt_per_K": {"300 K": -118, "600 K": -163, "900 K": -175}, "gap_of_these_bands_eV": 0.94}, "ground_state": {"method": "r²SCAN+rVV10", "program": "dft", "energy_above_hull_meV_per_atom": 41, "magnetic_order": "none"}, "notes_on_the_results": {"notes": ["The undoped crystal's own electrons and holes change the coefficient by 10 μV/K or more up to 10¹⁸ per cm³ at 900 K, and the second set's often at heavier doping and lower temperature too. Those values hang on the gap, and on giving electrons and holes the same relaxation time. r²SCAN usually makes a gap too narrow. HSE06 gives these bands a gap of 1.11 eV.", "The bands have a gap of 0.94 eV, against a gap of 0.98 eV without spin–orbit coupling. r²SCAN puts empty f bands too low and filled ones too high, so these results would be unreliable if the narrow f bands of La lay near a band edge, which this calculation doesn't tell.", "Within 0.3 eV of their bottom, the conduction bands have minima at Γ (one valley), at Γ (one valley, 0.05 eV higher), at the zone-boundary point k = (0, 0, 0.5) (one valley, 0.07 eV higher) and at the zone-boundary point k = (0, 0, 0.5) (one valley, 0.10 eV higher). Here k is in the reciprocal axes of the conventional cell. Valleys with a barrier of under 15 meV between them count as one. Where two bands cross, the interpolation can make the crossing look like a valley.", "The sums count the calculated bands' states within 1.2 eV of the band edges, with BoltzTraP2's limit on the Fermi function's argument (fd._FD_XMAX) set to 60. For the second set, our script finds the mean squared velocity at each energy in bins of 0.005 meV, on up to eight randomly shifted k-meshes. Some of the higher conduction bands in that range were left out, which can make the values at 900 K slightly off.", "BoltzTraP2 interpolated the bands from 933 k-points that symmetry leaves distinct, and misses further points near the edges by about 1 meV. The crystal's lattice planes lie up to 9.5 Å apart, so each k-point near a band edge was put on a line of 16 across the zone, at right angles to those planes. As a check, the sums were repeated with lines of half as many, and with a Fourier series that is smoother from one line to the next, each time with other random shifts. That changes the given tables of Seebeck coefficients and conductivities by 2% or less, with a coefficient's size taken as at least 86 μV/K and at most 500.", "The undoped values hang on the gap, and the coefficient above all on the assumption that electrons and holes have the same relaxation time. At 600 K they hold only for a perfect crystal, since a real one's defects can outnumber so few carriers. At 300 K so few carriers cross the gap that they aren't given."]}, "run_times": {"this_property": ["r²SCAN single point, 2 runs (12 atoms): 13 s (24 k-points) and 23 s (100 k-points) on 4 vCPUs (AMD EPYC).", "r²SCAN single point with band energies (12 atoms, 24 k-points, bands at 85 k-points): 16 s on 16 vCPUs (AMD EPYC).", "r²SCAN single point with band energies (12 atoms, 24 k-points, bands at 22 k-points): 29 s on 4 vCPUs (AMD EPYC).", "r²SCAN+SOC single point with band energies, 3 runs (12 atoms, 24 k-points): from 41 s (bands at 33 k-points) to 2.0 min (bands at 99 k-points) on 16 vCPUs (Intel Xeon), summing to 4.4 min.", "r²SCAN+SOC single point with band energies, 4 runs (12 atoms, 24 k-points, bands at 178 k-points): 3.4 to 5.0 min each on 16 vCPUs (Intel Xeon), summing to 16 min.", "BoltzTraP2, band interpolation and Boltzmann transport, 3 runs (12 atoms, 18 bands): from 15 s to 19 s (both of those: 933 irreducible k-points) on 4 vCPUs (AMD EPYC), summing to 52 s.", "BoltzTraP2, band interpolation and search for valleys (12 atoms, 18 bands, 227 irreducible k-points): 3 s on 4 vCPUs (AMD EPYC).", "Together these used 5.6 vCPU-hours."]}}